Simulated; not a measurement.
{"formula": "K2Na4Co2O5", "space_group": "P4_2/mnm", "property": "Bader charges", "method": {"name": "r²SCAN+U (U = 2.3 eV on Co), with Bader's analysis of the density", "program": "our DFT code", "known_error": "In our tests on over 100 crystals, our DFT code's and VASP's mean charges of an element differed by 0.01 e in the median, and by about 0.3 e at most, in perchlorates, where our DFT code's match a calculation with all the electrons."}, "notes": ["A Bader charge is not an oxidation state: in a salt it's usually smaller, and in an alloy it also counts how the atoms share the space.", "Our own script averages the atoms' charges, and gives any maximum of the density on a bond between two like atoms of a non-metal or metalloid to those atoms.", "The remaining notes are on the crystal's structure and ground state.", "In our tests on oxides, the gap in r²SCAN with a U missed measured ones by 0.5 eV on average, and was about as often too wide as too narrow.", "r²SCAN+U can choose the wrong magnetic order, or give one to a crystal that really has none."], "caution": "The crystal's structure or ground state is in some doubt; see the notes after the results.", "structure": {"cell": {"a": 6.289, "c": 10.316}, "sites": [["K", "4f", 0.3042, 0.3042, 0], ["Na", "4d", 0, 0.5, 0.25], ["Na", "4e", 0, 0, 0.2207], ["Co", "4g", 0.2139, 0.7861, 0], ["O", "2a", 0, 0, 0], ["O", "8j", 0.2158, 0.2158, 0.3358]], "relaxed_in": "r²SCAN+U (U = 2.3 eV on Co)", "starting_structure": "a measured one from the Crystallography Open Database"}, "values": {"mean_charges_e": {"K": 0.79, "Na": 0.86, "Co": 0.99, "O": -1.4}, "mean_basin_volumes_Å3": {"K": 20.6, "Na": 8.9, "Co": 15.8, "O": 19.1}}, "ground_state": {"method": "r²SCAN+U", "program": "our DFT code", "energy_above_hull_meV_per_atom": 0, "magnetic_order": "antiferromagnetic"}, "notes_on_the_results": {"notes": ["The remaining notes are on the crystal's structure and ground state.", "The lowest calculated mixture of competing phases rests on the fitted energy of Co, with which that metal's compounds are usually off by 0.1 eV for each of its atoms, and seldom by over 0.3. Alloys and other metal-rich compounds of Co are left out in r²SCAN+U, and one of them might lower the mixture."]}, "run_times": {"this_property": ["Our DFT code, r²SCAN+U single point with Bader charges (26 atoms, 100 k-points, spin-polarised): 66 s on 16 vCPUs (AMD EPYC)."]}}